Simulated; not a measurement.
{"series": "The ions of RhClX2, in the gas", "what_changes": "the ligand X", "about": "These values are gathered from the members' own records, and the series may have further members that aren't given here. A pair of members is compared in the methods that have both. The methods disagree on it if two put it in opposite orders, each by more than any stated margin, and it's otherwise too close to tell if one is within that margin. Signs are counted likewise. A percentage is null where the mean size is within the margin. Agreement between methods doesn't show that they're right.", "quantities": [{"quantity": "the vertical ionisation energy, in eV", "methods_and_checks": ["Single points in PySCF, in a triple-zeta basis with diffuse functions (quadruple zeta for CCSD(T)), on ωB97X-D3(BJ) structures, with a shared spin–orbit shift and, unless the value is vertical, zero-point energy. A member may never have been made. The check that follows covers only the members that are marked as within it. On 24 measured vertical ionisation energies of transition metals' compounds (d⁰ and d¹⁰ halides and oxides, metallocenes and two carbonyls), ωB97M-V is off by a mean of 0.22 eV (2.3%), which passes the limit of 5% that was set beforehand, as do its trends."], "members": [{"member": "RhH2Cl (X = H)", "note": "One start of RhH2Cl rearranged or fell apart, and ended 0.2 eV lower in the search's def2-SVP. The values are for the intact form.", "ωB97M-V": 9.56, "PBE0-D3(BJ)": 9.41, "r²SCAN-D4": 9.28, "B2GP-PLYP-D3(BJ)": 9.51, "CCSD(T)": 9.49}, {"member": "RhF2Cl (X = F)", "ωB97M-V": 11.12, "PBE0-D3(BJ)": 10.89, "r²SCAN-D4": 10.5, "B2GP-PLYP-D3(BJ)": 11.18, "CCSD(T)": 11.02}, {"member": "RhClBr2 (X = Br)", "note": "The methods disagree on the spin of RhClBr2: the triplet is lower in PBE0-D3(BJ) and r²SCAN-D4, by up to 0.22 eV. The relaxed RhClBr2 is taken as the singlet in every method. The methods disagree on the spin of RhClBr2: the quintet is lower in r²SCAN-D4, by up to 0.05 eV. The relaxed RhClBr2 is taken as the singlet in every method. Its own record has more doubts.", "ωB97M-V": 9.81, "PBE0-D3(BJ)": 9.49, "r²SCAN-D4": 9.22, "B2GP-PLYP-D3(BJ)": 10.01, "CCSD(T)": 9.56}], "agreement": {"margin": 0.05, "all methods": {"on_each_member's_sign": {"agree": 3, "disagree": 0}, "on_each_pair's_order": {"agree": 2, "disagree": 1}}, "PBE0-D3(BJ) against ωB97M-V": {"on_each_member's_sign": {"agree": 3, "disagree": 0}, "on_each_pair's_order": {"agree": 3, "disagree": 0}, "mean_difference": -0.233, "mean_absolute_difference_as_percent_of_the_mean_size": 2.3, "mean_absolute_difference_in_changes_between_members_as_percent_of_their_mean_size": 10.9}, "r²SCAN-D4 against ωB97M-V": {"on_each_member's_sign": {"agree": 3, "disagree": 0}, "on_each_pair's_order": {"agree": 2, "disagree": 1}, "mean_difference": -0.497, "mean_absolute_difference_as_percent_of_the_mean_size": 4.9, "mean_absolute_difference_in_changes_between_members_as_percent_of_their_mean_size": 21.8}, "B2GP-PLYP-D3(BJ) against ωB97M-V": {"on_each_member's_sign": {"agree": 3, "disagree": 0}, "on_each_pair's_order": {"agree": 3, "disagree": 0}, "mean_difference": 0.07, "mean_absolute_difference_as_percent_of_the_mean_size": 1.0, "mean_absolute_difference_in_changes_between_members_as_percent_of_their_mean_size": 16.0}, "CCSD(T) against ωB97M-V": {"on_each_member's_sign": {"agree": 3, "disagree": 0}, "on_each_pair's_order": {"agree": 3, "disagree": 0}, "mean_difference": -0.14, "mean_absolute_difference_as_percent_of_the_mean_size": 1.4, "mean_absolute_difference_in_changes_between_members_as_percent_of_their_mean_size": 11.5}}}, {"quantity": "the adiabatic ionisation energy, in eV", "methods_and_checks": ["Single points in PySCF, in a triple-zeta basis with diffuse functions (quadruple zeta for CCSD(T)), on ωB97X-D3(BJ) structures, with a shared spin–orbit shift and, unless the value is vertical, zero-point energy. A member may never have been made. Each ion has the lowest form that any start reached. Other isomers weren't searched for, and may lie lower. The check that follows covers only the members that are marked as within it. On 23 measured adiabatic ionisation energies of transition metals' compounds (small oxides, carbonyls, Cp compounds and three monofluorides), ωB97M-V is off by a mean of 0.22 eV (2.9%), which passes the limit of 5% that was set beforehand, as do its trends."], "members": [{"member": "RhH2Cl (X = H)", "note": "RhH2Cl⁺ has 1 new H–H contact at a bonding distance (0.89 Å). So this value isn't comparable with an intact ion's. The methods disagree on the spin of RhH2Cl⁺: the quartet is lower in B2GP-PLYP-D3(BJ), by up to 0.05 eV. The relaxed RhH2Cl⁺ is taken as the doublet in every method. One start of RhH2Cl rearranged or fell apart, and ended 0.2 eV lower in the search's def2-SVP. The values are for the intact form. Its own record has more doubts.", "ωB97M-V": 9.19, "PBE0-D3(BJ)": 9.16, "r²SCAN-D4": 9.24, "B2GP-PLYP-D3(BJ)": 9.38, "CCSD(T)": 9.33}, {"member": "RhF2Cl (X = F)", "ωB97M-V": 11.06, "PBE0-D3(BJ)": 10.82, "r²SCAN-D4": 10.48, "B2GP-PLYP-D3(BJ)": 11.04, "CCSD(T)": 10.95}, {"member": "RhClBr2 (X = Br)", "note": "The methods disagree on the spin of RhClBr2: the triplet is lower in PBE0-D3(BJ) and r²SCAN-D4, by up to 0.22 eV. The relaxed RhClBr2 is taken as the singlet in every method. The methods disagree on the spin of RhClBr2: the quintet is lower in r²SCAN-D4, by up to 0.05 eV. The relaxed RhClBr2 is taken as the singlet in every method. Its own record has more doubts.", "ωB97M-V": 9.87, "PBE0-D3(BJ)": 9.35, "r²SCAN-D4": 8.99, "B2GP-PLYP-D3(BJ)": 9.3, "CCSD(T)": 9.56}], "agreement": {"margin": 0.05, "all methods": {"on_each_member's_sign": {"agree": 3, "disagree": 0}, "on_each_pair's_order": {"agree": 2, "disagree": 1}}, "PBE0-D3(BJ) against ωB97M-V": {"on_each_member's_sign": {"agree": 3, "disagree": 0}, "on_each_pair's_order": {"agree": 3, "disagree": 0}, "mean_difference": -0.263, "mean_absolute_difference_as_percent_of_the_mean_size": 2.6, "mean_absolute_difference_in_changes_between_members_as_percent_of_their_mean_size": 26.2}, "r²SCAN-D4 against ωB97M-V": {"on_each_member's_sign": {"agree": 3, "disagree": 0}, "on_each_pair's_order": {"agree": 2, "disagree": 1}, "mean_difference": -0.47, "mean_absolute_difference_as_percent_of_the_mean_size": 5.0, "mean_absolute_difference_in_changes_between_members_as_percent_of_their_mean_size": 49.7}, "B2GP-PLYP-D3(BJ) against ωB97M-V": {"on_each_member's_sign": {"agree": 3, "disagree": 0}, "on_each_pair's_order": {"agree": 2, "disagree": 1}, "mean_difference": -0.133, "mean_absolute_difference_as_percent_of_the_mean_size": 2.6, "mean_absolute_difference_in_changes_between_members_as_percent_of_their_mean_size": 40.6}, "CCSD(T) against ωB97M-V": {"on_each_member's_sign": {"agree": 3, "disagree": 0}, "on_each_pair's_order": {"agree": 3, "disagree": 0}, "mean_difference": -0.0933, "mean_absolute_difference_as_percent_of_the_mean_size": 1.9, "mean_absolute_difference_in_changes_between_members_as_percent_of_their_mean_size": 24.1}}}, {"quantity": "the adiabatic electron affinity, in eV", "methods_and_checks": ["Single points in PySCF, in a triple-zeta basis with diffuse functions (quadruple zeta for CCSD(T)), on ωB97X-D3(BJ) structures, with a shared spin–orbit shift and, unless the value is vertical, zero-point energy. A member may never have been made. Each ion has the lowest form that any start reached. Other isomers weren't searched for, and may lie lower. The check that follows covers only the members that are marked as within it. On 36 measured adiabatic electron affinities of transition metals' compounds (mostly oxides and carbonyls, with only two halides), ωB97M-V is off by a mean of 0.20 eV (9.8%), which passes the limit of 12% that was set beforehand, as do its trends."], "members": [{"member": "RhH2Cl (X = H)", "note": "One start of RhH2Cl rearranged or fell apart, and ended 0.2 eV lower in the search's def2-SVP. The values are for the intact form.", "ωB97M-V": 2.44, "PBE0-D3(BJ)": 2.38, "r²SCAN-D4": 2.33, "B2GP-PLYP-D3(BJ)": 2.38, "CCSD(T)": 2.42}, {"member": "RhF2Cl (X = F)", "note": "The quartet of RhF2Cl⁻ lies too close to its doublet to be sure of its spin.", "ωB97M-V": 3.85, "PBE0-D3(BJ)": 3.51, "r²SCAN-D4": 3.26, "B2GP-PLYP-D3(BJ)": 3.61, "CCSD(T)": 3.69}, {"member": "RhClBr2 (X = Br)", "note": "The methods disagree on the spin of RhClBr2: the triplet is lower in PBE0-D3(BJ) and r²SCAN-D4, by up to 0.22 eV. The relaxed RhClBr2 is taken as the singlet in every method. The methods disagree on the spin of RhClBr2: the quintet is lower in r²SCAN-D4, by up to 0.05 eV. The relaxed RhClBr2 is taken as the singlet in every method. Its own record has more doubts.", "ωB97M-V": 4.21, "PBE0-D3(BJ)": 4.09, "r²SCAN-D4": 3.93, "B2GP-PLYP-D3(BJ)": 3.81, "CCSD(T)": 4.07}], "agreement": {"margin": 0.05, "all methods": {"on_each_member's_sign": {"agree": 3, "disagree": 0}, "on_each_pair's_order": {"agree": 3, "disagree": 0}}, "PBE0-D3(BJ) against ωB97M-V": {"on_each_member's_sign": {"agree": 3, "disagree": 0}, "on_each_pair's_order": {"agree": 3, "disagree": 0}, "mean_difference": -0.173, "mean_absolute_difference_as_percent_of_the_mean_size": 5.0, "mean_absolute_difference_in_changes_between_members_as_percent_of_their_mean_size": 15.8}, "r²SCAN-D4 against ωB97M-V": {"on_each_member's_sign": {"agree": 3, "disagree": 0}, "on_each_pair's_order": {"agree": 3, "disagree": 0}, "mean_difference": -0.327, "mean_absolute_difference_as_percent_of_the_mean_size": 9.3, "mean_absolute_difference_in_changes_between_members_as_percent_of_their_mean_size": 27.1}, "B2GP-PLYP-D3(BJ) against ωB97M-V": {"on_each_member's_sign": {"agree": 3, "disagree": 0}, "on_each_pair's_order": {"agree": 3, "disagree": 0}, "mean_difference": -0.233, "mean_absolute_difference_as_percent_of_the_mean_size": 6.7, "mean_absolute_difference_in_changes_between_members_as_percent_of_their_mean_size": 19.2}, "CCSD(T) against ωB97M-V": {"on_each_member's_sign": {"agree": 3, "disagree": 0}, "on_each_pair's_order": {"agree": 3, "disagree": 0}, "mean_difference": -0.107, "mean_absolute_difference_as_percent_of_the_mean_size": 3.0, "mean_absolute_difference_in_changes_between_members_as_percent_of_their_mean_size": 7.9}}}, {"quantity": "the peak of the total cross section for ionisation by electrons, in Å²", "methods_and_checks": ["The binary-encounter-Bethe (BEB) model, on PySCF's Hartree–Fock orbitals with its threshold moved to DFT's ionisation energy, or on G₀W₀'s levels from ωB97X-D3(BJ). Both have core potentials beyond Ne. On 1 measured peak cross section of a transition metal's compound, BEB on Hartree–Fock's levels is off by 0.30 Å² (2.0%), but that is too few to judge."], "members": [{"member": "RhH2Cl (X = H)", "note": "One start of RhH2Cl rearranged or fell apart, and ended 0.2 eV lower in the search's def2-SVP. The values are for the intact form.", "BEB on Hartree–Fock's levels": 9.73, "BEB on G₀W₀'s levels": 10.9}, {"member": "RhF2Cl (X = F)", "BEB on Hartree–Fock's levels": 8.61, "BEB on G₀W₀'s levels": 10.7}, {"member": "RhClBr2 (X = Br)", "note": "The methods disagree on the spin of RhClBr2: the triplet is lower in PBE0-D3(BJ) and r²SCAN-D4, by up to 0.22 eV. The relaxed RhClBr2 is taken as the singlet in every method. The methods disagree on the spin of RhClBr2: the quintet is lower in r²SCAN-D4, by up to 0.05 eV. The relaxed RhClBr2 is taken as the singlet in every method.", "BEB on Hartree–Fock's levels": 15.1, "BEB on G₀W₀'s levels": 17.6}], "agreement": {"BEB on G₀W₀'s levels against BEB on Hartree–Fock's levels": {"on_each_member's_sign": {"agree": 3, "disagree": 0}, "on_each_pair's_order": {"agree": 3, "disagree": 0}, "mean_difference": 1.92, "mean_absolute_difference_as_percent_of_the_mean_size": 17.2, "mean_absolute_difference_in_changes_between_members_as_percent_of_their_mean_size": 20.5}}}, {"quantity": "the mean static electronic polarisability, in Å³", "methods_and_checks": ["ωB97M-V without its VV10 term, in PySCF, with all electrons in x2c-TZVPPall and diffuse functions. The polarisability is the electronic part alone, from the dipole in small static fields. The check that follows covers only the members that are marked as within it. On 16 measured polarisabilities (of hydrides, halides, three metallocenes and OsO4), ωB97M-V is off by a mean of 0.31 Å³ (3.6%), which passes the limit of 6% that was set beforehand, as do its trends."], "members": [{"member": "RhH2Cl (X = H)", "note": "One start of RhH2Cl rearranged or fell apart, and ended 0.2 eV lower in the search's def2-SVP. The values are for the intact form.", "ωB97M-V": 7.58}, {"member": "RhF2Cl (X = F)", "ωB97M-V": 7.65}, {"member": "RhClBr2 (X = Br)", "note": "The methods disagree on the spin of RhClBr2: the triplet is lower in PBE0-D3(BJ) and r²SCAN-D4, by up to 0.22 eV. The relaxed RhClBr2 is taken as the singlet in every method. The methods disagree on the spin of RhClBr2: the quintet is lower in r²SCAN-D4, by up to 0.05 eV. The relaxed RhClBr2 is taken as the singlet in every method.", "ωB97M-V": 14.8}]}]}